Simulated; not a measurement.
{"formula": "TlAs2O6", "space_group": "P-31m", "property": "Seebeck coefficient against doping and temperature", "of": {"carriers": "holes"}, "method": {"name": "Boltzmann equation at a constant relaxation time, on HSE06's bands with spin–orbit coupling, as our own script fitted them to its levels and r²SCAN's", "program": "The DFT code and BoltzTraP2 26.3.1", "known_error": "In our only tests with gaps over 1 eV in r²SCAN, on three oxides and TiCoSb, whose gaps reach 2.2 eV, it fell short of all 14 measured coefficients, typically by a third. Our checks add no k-points between the lines that a note describes, so a value can occasionally be off by several times what they show, above all where many bands cross near an edge, as in a supercell."}, "notes": ["Each mass is that of one parabolic band with as many holes and the same conductivity or Seebeck coefficient.", "The values without an axis are for grains of all orientations side by side.", "While one sign of carrier conducts, the coefficient depends on how the relaxation time changes with energy, and not on its length. The second set of values has scattering in proportion to the density of states, which in doped crystals missed measurements by more, nearly always falling short, and sometimes had the wrong sign.", "The highest power factor is sought among the dopings of 10¹⁷ to 10²¹ per cm³ that give the coefficient the carriers' own sign, and leave the Fermi level within 0.5 eV of the gap.", "Doping only moves the Fermi level in the static crystal's bands, which is crude at 10²¹ per cm³. Phonon drag and polarons are left out, and whether the crystal can be so doped or so heated isn't calculated.", "The remaining notes are on the crystal's structure and ground state.", "The gap in r²SCAN is typically 20 to 30% too narrow, by our tests."], "values": {"net_doping_per_cm3": [1e+18, 1e+19, 1e+20, 1e+21], "seebeck_coefficient_microvolt_per_K": {"300 K": [674, 476, 284, 123], "600 K": [756, 557, 360, 165], "900 K": [780, 581, 383, 182]}, "seebeck_coefficient_with_scattering_by_density_of_states_microvolt_per_K": {"300 K": [598, 400, 208, 67], "600 K": [719, 521, 326, 158], "900 K": [804, 606, 410, 232]}, "seebeck_coefficient_by_axis_microvolt_per_K": {"a": {"300 K": [676, 479, 286, 126], "600 K": [762, 563, 366, 172], "900 K": [787, 588, 390, 189]}, "c": {"300 K": [672, 475, 282, 120], "600 K": [750, 552, 354, 159], "900 K": [774, 575, 376, 175]}}, "conductivity_over_relaxation_time_1e18_per_ohm_m_s": {"300 K": [0.017, 0.16, 1.6, 13], "600 K": [0.012, 0.12, 1.2, 11], "900 K": [0.0096, 0.096, 0.95, 8.7]}, "conductivity_over_relaxation_time_by_axis_1e18_per_ohm_m_s": {"a": {"300 K": [0.011, 0.11, 1.0, 8.7], "600 K": [0.008, 0.08, 0.79, 7.2], "900 K": [0.0066, 0.066, 0.66, 6.1]}, "c": {"300 K": [0.028, 0.28, 2.7, 22], "600 K": [0.02, 0.2, 2.0, 17], "900 K": [0.016, 0.16, 1.5, 14]}}, "fermi_level_below_the_valence_band_top_eV": {"300 K": [-0.14, -0.08, -0.02, 0.07], "600 K": [-0.34, -0.22, -0.1, 0.03], "900 K": [-0.56, -0.38, -0.2, -0.01]}, "conductivity_mass_in_electron_masses": {"300 K": [1.7, 1.7, 1.8, 2.1], "600 K": [2.4, 2.4, 2.4, 2.7], "900 K": [2.9, 2.9, 3.0, 3.2]}, "seebeck_mass_in_electron_masses": {"300 K": [4.1, 4.1, 4.2, 4.6], "600 K": [3.8, 3.8, 3.8, 3.5], "900 K": [3.1, 3.1, 3.0, 2.7]}, "highest_power_factor_over_relaxation_time_1e10_W_per_m_K2_s": {"300 K": 20, "600 K": 29, "900 K": 29}, "doping_at_that_power_factor_per_cm3": {"300 K": 7e+20, "600 K": 8e+20, "900 K": 9e+20}, "seebeck_coefficient_at_that_power_factor_microvolt_per_K": {"300 K": 144, "600 K": 184, "900 K": 195}, "gap_of_these_bands_eV": 2.17}, "structure": {"cell": {"a": 4.868, "c": 11.154}, "sites": [["Tl", "1a", 0, 0, 0], ["Tl", "1b", 0, 0, 0.5], ["As", "4h", "1/3", "2/3", 0.2201], ["O", "6k", 0.3749, 0, 0.1227], ["O", "6k", 0.3809, 0, 0.6935]], "relaxed_in": "r²SCAN", "starting_structure": "a calculated one from the Open Quantum Materials Database"}, "ground_state": {"method": "r²SCAN", "program": "dft", "energy_above_hull_meV_per_atom": 0, "magnetic_order": "none"}, "notes_on_the_results": {"notes": ["The bands are r²SCAN's, corrected by a fit to HSE06's own levels at 38 k-points. Near the edges the fit misses a point that is left out of it by about 5 meV, on average.", "The bands have a gap of 2.17 eV, against a gap of 1.51 eV in r²SCAN with spin–orbit coupling.", "Within 0.3 eV of their top, the valence bands have maxima at M (3 valleys). Valleys with a barrier of under 15 meV between them count as one. Where two bands cross, the interpolation can make the crossing look like a valley.", "The sums count the calculated bands' states within 1.2 eV of the band edges, with BoltzTraP2's limit on the Fermi function's argument (fd._FD_XMAX) set to 60. For the second set, our script finds the mean squared velocity at each energy in bins of 0.005 meV, on up to eight randomly shifted k-meshes.", "BoltzTraP2 interpolated the bands from 346 k-points that symmetry leaves distinct, and misses further points near the edges by about 1 meV. The crystal's lattice planes lie up to 11.2 Å apart, so each k-point near a band edge was put on a line of 16 across the zone, at right angles to those planes. As a check, the sums were repeated with lines of half as many, and with a Fourier series that is smoother from one line to the next, each time with other random shifts. That changes the given tables of Seebeck coefficients and conductivities by 4% or less, with a coefficient's size taken as at least 86 μV/K and at most 500."]}, "run_times": {"this_property": ["r²SCAN+SOC single point with band energies, 5 runs (18 atoms, 48 k-points): from 8 s (bands at 3 k-points) to 29 s (bands at 64 k-points) on 16 vCPUs (AMD EPYC), summing to 95 s.", "Gaussian-process model of a hybrid's correction to the bands, 3 runs: 1 to 2 s each on 4 vCPUs, summing to 5 s.", "HSE06+SOC single point with band energies, 4 runs (18 atoms, 32 k-points, light settings): from 82 s (bands at 6 k-points) to 1.8 min (bands at 9 k-points) on 32 vCPUs (AMD EPYC), summing to 6.5 min.", "r²SCAN+SOC single point with band energies, 3 runs (18 atoms, 48 k-points): from 33 s (bands at 87 k-points) to 86 s (bands at 88 k-points) on 16 vCPUs (Intel Xeon), summing to 2.6 min.", "BoltzTraP2, band interpolation and Boltzmann transport, 3 runs (18 atoms, 3 bands): from 7 s (346 irreducible k-points) to 9 s (186 irreducible k-points) on 4 vCPUs (AMD EPYC), summing to 25 s.", "BoltzTraP2, band interpolation and search for valleys (18 atoms, 3 bands, 90 irreducible k-points): 4 s on 4 vCPUs (AMD EPYC).", "Together these used 4.6 vCPU-hours."]}}